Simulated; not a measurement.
{"formula": "WS2", "space_group": "P-6m2", "property": "point defect", "of": {"defect": "F on S's site", "site": ["S", "2h", "1/3", "2/3", 0.0809]}, "method": {"name": "DD-RSH-CAM supercell at one k-point, with the atoms held where r²SCAN+rVV10 left them after a search in PBEsol, and corrected for its size", "program": "VASP 6.6.1, with our DFT code for the band gap and the permittivities, and pydefect 0.10.1 for the correction", "known_error": "Seventeen donors' levels were 0.19 eV from measured ones on average, but the six deeper than 0.1 eV were 0.4 off and the worst 1.7."}, "notes": ["Only the nearest neighbours are listed, so longer bonds may be left out.", "The remaining notes are on the crystal's structure and ground state.", "The gap in r²SCAN+rVV10 is typically 20 to 30% too narrow, by our tests."], "caution": "Some of these results are doubtful; see the notes after them.", "values": {"host_band_gap_eV": 1.74, "stable_charges": [1, 0, -1], "transition_levels": [{"charges": "+1/0", "above_valence_band_eV": 0.76, "below_conduction_band_eV": 0.98}, {"charges": "0/-1", "above_valence_band_eV": 1.64, "below_conduction_band_eV": 0.1}]}, "structure": {"cell": {"a": 3.169, "c": 19.319}, "sites": [["W", "1a", 0, 0, 0], ["W", "2h", "1/3", "2/3", 0.3233], ["S", "2g", 0, 0, 0.2424], ["S", "2g", 0, 0, 0.4042], ["S", "2h", "1/3", "2/3", 0.0809]], "relaxed_in": "r²SCAN+rVV10", "starting_structure": "a calculated one from the Alexandria database"}, "ground_state": {"method": "r²SCAN+rVV10", "program": "our DFT code", "energy_above_hull_meV_per_atom": 8, "magnetic_order": "none"}, "notes_on_the_results": {"notes": ["Charges from +1 to −1 were calculated, in a supercell of 81 atoms whose images lie 9.5 Å apart. There, at one mean-value k-point, away from Γ, VASP relaxed twelve defect structures with PBEsol, and then, with r²SCAN+rVV10, the best at each charge that the defect held. A relaxation stops, often at its first step in the second functional, once it is predicted to gain under 4 meV more in the first or 8 meV in the second, and that gain is counted. One that runs out of steps may have up to 50 meV left. The size correction (after Kumagai and Oba) uses a static permittivity of 4.8 to 12.9 by axis. Of three sites it is on the one that is lowest at a charge of +1, by 0.06 and 0.10 eV in PBEsol. Its other charges were started only there, and on another site its levels may differ.", "VASP then ran DD-RSH-CAM on three of the defect's structures and on the perfect cell, with the atoms held. Those are the states that were stable in r²SCAN or might become so, and the hybrid hasn't tested any other charge. The valence-band top is the perfect cell's highest level, moved by r²SCAN's step from its k-point to the true top, and the gap of 1.7 eV is DD-RSH-CAM's by our DFT code. These values leave out spin–orbit coupling, which narrows the ground state's gap by 0.07 eV. DD-RSH-CAM's share of exact exchange falls from 100% at short range to 10% at long range, which is the inverse of the crystal's electronic permittivity, and is half way between at 0.4 Å. Where a band edge is made of d levels whose shell isn't full, DD-RSH-CAM's gap can be far too wide: by 1 to 3 eV in the monoxides from MnO to NiO (Liu et al., 2020, J. Phys.: Condens. Matter 32, 015502). In our tests it is 0.7 eV too wide in TiO₂, whose shell is empty, and in LiCoO₂, whose cobalt has no moment, it is 6.5 eV where HSE06 gives 4.2.", "As the Fermi level rises through the gap, the defect's charge goes from +1 to 0, then −1. (+1/0) lies 0.76 eV above the valence-band top and 0.98 eV below the conduction-band bottom. (0/−1) lies 1.64 eV above the valence-band top and 0.10 eV below the conduction-band bottom.", "Counting from the valence-band top, the study from r²SCAN+rVV10's energies, in HSE06's gap of 1.7 eV, has (+1/0) at 0.75 eV; (0/−1) at 1.41 eV. That puts (+1/0) 0.93 eV and (0/−1) 0.27 eV below HSE06's conduction-band bottom.", "At a charge of +1, it has 3 W at 2.22 Å, where S had 3 W at 2.41 Å, and lies 0.3 Å off the site. At a charge of 0, with one unpaired electron and 75% of the atoms' spin on one W, it has 2 W at 2.15 Å, where S had 3 W at 2.41 Å (of which 1 W is now 2.72 Å away), and lies 0.4 Å off the site. At a charge of −1, it has 2 W at 2.16 to 2.21 Å, where S had 3 W at 2.41 Å (of which 1 W is now 2.97 Å away), and lies 0.5 Å off the site.", "The level (0/−1) lies so near the conduction-band bottom that the charge −1 may not be stable.", "The remaining notes are on the crystal's structure and ground state.", "The crystal lies 8 meV per atom above another structure of this formula, a measured one (COD 9012191) in space group P6_3/mmc."]}, "run_times": {"this_property": ["Our DFT code, r²SCAN DFPT permittivity and Born charges with their ground state (9 atoms, 162 k-points, further k-points of its own for the field's response): 20 s on 16 vCPUs (AMD EPYC).", "Our DFT code, RPA@r²SCAN dielectric matrix at one q-point with its ground state (9 atoms, 9 k-points, 701 empty bands, 150 eV screening cutoff): 27 s on 16 vCPUs (Intel Xeon).", "Our DFT code, DD-RSH-CAM single point (9 atoms, 162 k-points): 58 s on 16 vCPUs (Intel Xeon).", "Our DFT code, DD-RSH-CAM's screened stand-in single point with band energies (9 atoms, 162 k-points, bands at 2 k-points): 74 s on 16 vCPUs (Intel Xeon).", "Our DFT code, r²SCAN single point, 2 runs (9 atoms): 6 s (98 k-points) and 12 s (288 k-points) on 4 vCPUs (AMD EPYC).", "Our DFT code, r²SCAN single point with band energies, 3 runs (9 atoms, 98 k-points): from 6 s (bands at 8 k-points) to 14 s (bands at 67 k-points) on 4 vCPUs (AMD EPYC), summing to 29 s.", "Our DFT code, HSE06 single point with band energies (9 atoms, 162 k-points, bands at 2 k-points): 59 s on 16 vCPUs (Intel Xeon).", "Our DFT code, r²SCAN single point with band energies (9 atoms, 162 k-points, bands at 4 k-points): 9 s on 4 vCPUs (Intel Xeon).", "Our DFT code, r²SCAN DFPT Γ-point phonons, permittivity and Born charges with their ground state (9 atoms, 162 k-points, further k-points of its own for the field's response): 32 s on 16 vCPUs (Intel Xeon).", "pydefect, finite-size charge corrections, 13 runs: 2 to 5 s each on 4 vCPUs, summing to 33 s.", "Its runs, timed or not, include those on the perfect crystal, and the semilocal search for the defect's structures."]}}